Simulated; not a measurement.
{"formula": "Y3Mg2Ni2", "space_group": "Cmmm", "property": "electric field gradients and quadrupole couplings", "method": {"name": "r²SCAN", "program": "our DFT code", "known_error": "These runs use our DFT code's usual PAW data, as the ground state did."}, "notes": ["The gradients are for atoms at rest. Vzz is the tensor's principal value of largest size. A coupling is the size of eQVzz/h, for the isotope's tabulated quadrupole moment Q (Stone, IAEA, INDC(NDS)-0833, 2021). A site's number counts its element's sites in the structure's order.", "The gradients are those of the magnetic state, whose order, uneven filling of the orbitals or slight distortion can give a site a gradient or an asymmetry that the structure's symmetry forbids. Where it makes a site's atoms differ, the largest is given. An NQR line leaves out the hyperfine field of that order, which would split it."], "caution": "Some of these results are doubtful; see the notes after them.", "structure": {"cell": {"a": 3.856, "b": 22.291, "c": 3.727}, "sites": [["Y", "2a", 0, 0, 0], ["Y", "4i", 0, 0.1785, 0], ["Mg", "4j", 0, 0.4109, 0.5], ["Ni", "4j", 0, 0.2807, 0.5]], "relaxed_in": "r²SCAN", "starting_structure": "a guess, made by putting other elements into another crystal's structure, and relaxing or resizing it with learned potentials"}, "values": {"sites": {"Y1": {"Vzz_1e21_V_per_m2": 0.65, "asymmetry": 0.73}, "Y2": {"Vzz_1e21_V_per_m2": -1.88, "asymmetry": 0.57}, "Mg": {"Vzz_1e21_V_per_m2": -0.68, "asymmetry": 0.22, "Vzz_axis": "along b (towards a neighbouring Ni)", "isotope": "25Mg", "quadrupole_coupling_size_MHz": 3.27, "highest_NQR_line_MHz": 0.973}, "Ni": {"Vzz_1e21_V_per_m2": 3.47, "asymmetry": 0.46, "isotope": "61Ni", "quadrupole_coupling_size_MHz": 13.6, "highest_NQR_line_MHz": 7.02}}}, "ground_state": {"method": "r²SCAN", "program": "our DFT code", "energy_above_hull_meV_per_atom": 1, "magnetic_order": "antiferromagnetic", "kind_of_order_is_decided_in_this_method": false}, "notes_on_the_results": {"notes": ["The gradient at Ni is less sure than the known error says. In our repeats of gradients over 0.3 × 10²¹ V/m² that passed our other checks, our DFT code's and VASP's sizes differed by over a quarter at 17 of 48 sites of Ni, against 4% of the sites of most other elements.", "At Y1, Y2 and Ni, a coarser mesh of k-points may change the gradient by up to a quarter, or by 0.04 × 10²¹ V/m² where it is small.", "The remaining notes are on the crystal's structure and ground state.", "The magnetic order is undecided, since the lowest states are too close to rank with confidence. DFT often gives a metal weak moments that the real one lacks, so this one's may not be real."]}, "run_times": {"this_property": ["Our DFT code, r²SCAN single point with electric field gradients (14 atoms, 576 k-points, spin-polarised): 83 s on 16 vCPUs (Intel Xeon).", "Our DFT code, r²SCAN single point with electric field gradients on a coarser k-mesh as a check (14 atoms, 308 k-points, spin-polarised): 2.1 min on 16 vCPUs (Intel Xeon).", "Together these used 56 vCPU-minutes."]}}